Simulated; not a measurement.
{"formula": "Ag7Zn3", "space_group": "C2/m", "property": "optical response and colour of a metal", "method": {"name": "r²SCAN", "program": "dft", "known_error": "In our tests on 21 metals, its reflectance near 633 nm missed the measured one by 4 percentage points in the median, but by 19 to 28 in copper, TiN and AuAl₂, and in an earlier test by 38 in VN."}, "notes": ["The spectrum is that of independent particles, without local fields or spin–orbit coupling. The free electrons' damping isn't calculated, but taken as 0.1 eV. The transitions between bands are smeared by 0.1 eV, and their lifetimes, which would smooth peaks and dips, are left out.", "A reflectance is a flat surface's at normal incidence, and the colour is that of its mirror reflection in daylight. They and ε are means over polarisations. The film is free-standing and has that mean ε, and the sunlight is AM1.5G. The sphere is far smaller than the wavelength, and a value for a range is a mean over photon energy.", "r²SCAN puts the filled d bands of Ag too high, so any transitions from them begin too low, in a true metal by some tenths of an eV.", "The lowest plasmon is taken as the first energy at which ε₁ rises through zero with an ε₂ under 2, or under 5 if that zero is sharp."], "values": {"unscreened_plasma_energy_of_free_electrons_eV": 8.28, "least_unscreened_plasma_energy_over_polarisations_eV": 7.84, "polarisation_of_plasmon_and_onset": "none, as they are those of the mean ε", "lowest_plasmon_eV": null, "interband_onset_eV": null, "reflectance_percent": {"450 nm": 66, "550 nm": 79, "633 nm": 90, "650 nm": 91}, "permittivity_at_633_nm": {"ε1": -17, "ε2": 4.0}, "interband_ε2": {"0.5 eV": 91, "0.75 eV": 24, "1 eV": 10, "1.25 eV": 6.1, "1.5 eV": 3.9, "2 eV": 3.1, "3 eV": 5.1, "5 eV": 3.6}, "plasmonic_quality_−ε1/ε2_at_633_nm": 4.3, "colour_CIELAB": {"L*": 92, "a*": 5, "b*": 11, "C*": 12}, "sunlight_absorbed_by_an_opaque_piece_percent": 14, "daylight_through_a_10_nm_film_percent": 46, "width_of_hyperbolic_range_eV": 0.0, "absorption_of_a_small_sphere_in_water_um2_per_um3": {"400 to 700 nm": 23, "700 to 1350 nm": 0.77}, "mean_interband_ε2_from_800_to_2500_nm": 19}, "structure": {"cell": {"a": 14.429, "b": 4.084, "c": 5.66, "beta": 102.27}, "sites": [["Ag", "2a", 0, 0, 0], ["Ag", "4i", 0.2028, 0, 0.6149], ["Ag", "4i", 0.3917, 0, 0.1756], ["Ag", "4i", 0.4055, 0, 0.6826], ["Zn", "2c", 0, 0, 0.5], ["Zn", "4i", 0.1981, 0, 0.1149]], "relaxed_in": "r²SCAN", "starting_structure": "a calculated one from the Alexandria database"}, "ground_state": {"method": "r²SCAN", "program": "dft", "energy_above_hull_meV_per_atom": 17, "magnetic_order": "none"}, "notes_on_the_results": {"notes": ["The free electrons' plasma energy is 8.28 eV (8.5 along b, 8.5 at 17° from a and 7.8 at 29° from c). The mean ε₁ first rises through zero at 7.35 eV, but with an ε₂ of 2.2 that is too damped to count as a plasmon. With such a loss a zero counts only if its width is under a fifth of its energy, and this one's width is more than that energy. The mean ε has no plasmon up to 23 eV.", "Up to 8 eV, the mean ε₂ of the transitions between bands has local peaks of 6.7 at 2.7 eV and 4.4 at 4.0 eV. It is already over 1 at 0.3 eV, the lowest energy that is looked at, so no onset is given.", "Between 0.5 and 5 eV, a small sphere of it in water absorbs with its most prominent peak at 3.57 eV, where its cross-section for each volume is 106 μm² per μm³ and ε is −3.7 + 3.2i for the polarisation that absorbs most. The sphere's plasmon needs ε₁ near −3.5 and a small ε₂.", "From 7.27 eV to 7.40 eV, ε₁ is negative for one polarisation and positive for another. But to count as hyperbolic it has to be larger in size than ε₂ in both, and no such range is 0.05 eV wide. Within that stretch it comes nearest at 7.34 eV, where ε is −0.04 + 2.1i at 47° from c and 0.04 + 2.2i at 35° from a."]}, "run_times": {"this_property": ["r²SCAN single point with independent-particle optics (10 atoms, 405 k-points, 137 bands, k·p interpolation between the k-points): 48 s on 16 vCPUs (AMD EPYC)."]}}